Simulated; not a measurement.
{"formula": "CeIr2", "space_group": "Fd-3m", "property": "a calculation that gave no result", "of": {"calculation": "magnetocrystalline anisotropy", "settings": {"functional": "r2SCAN", "self-consistent": false}}, "method": {"name": "magnetocrystalline anisotropy, for the crystal as relaxed in r²SCAN", "program": "dft"}, "notes": ["The remaining notes are on the crystal's structure and ground state.", "r²SCAN leaves the 4f electron of trivalent Ce at the Fermi level, which can make an insulator a metal. A partly filled 4f shell has several states in r²SCAN, and a calculation can end in one that is up to 0.1 eV per atom above the lowest."], "caution": "The crystal's structure or ground state is in some doubt; see the notes after the results.", "structure": {"origin_choice": 2, "cell": {"a": 7.584}, "sites": [["Ce", "8a", 0.125, 0.125, 0.125], ["Ir", "16d", 0.5, 0.5, 0.5]], "relaxed_in": "r²SCAN", "starting_structure": "a calculated one from the Materials Project"}, "ground_state": {"method": "r²SCAN", "program": "dft", "energy_above_hull_meV_per_atom": 0, "magnetic_order": "ferromagnetic", "kind_of_order_is_decided_in_this_method": false}, "notes_on_the_results": {"notes": ["No orbital moments are given, since the spins' response to spin–orbit coupling could not be solved. By its cubic symmetry the crystal has no anisotropy of second order.", "The remaining notes are on the crystal's structure and ground state.", "The magnetic order is undecided, since the lowest states are too close to rank with confidence. DFT often gives a metal weak moments that the real one lacks, so this one's may not be real."]}, "run_times": {"this_calculation": ["r²SCAN single point with force-theorem magnetic anisotropy, stopped by an error (6 atoms, 7×7×7 k-mesh, spin-polarised): 15 s on 16 vCPUs (AMD EPYC)."]}}